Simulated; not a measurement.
{"formula": "Mg3Cu", "space_group": "Pnma", "property": "electric field gradients and quadrupole couplings", "method": {"name": "r²SCAN", "program": "dft", "known_error": "In our tests on 74 crystals, 83 quadrupole couplings of various elements lay typically 10% from the measured ones, and within 25% four times in five, though small ones can be far off."}, "notes": ["The gradients are for atoms at rest. Vzz is the tensor's principal value of largest size. A coupling is the size of eQVzz/h, for the isotope's tabulated quadrupole moment Q (Stone, IAEA, INDC(NDS)-0833, 2021). A site's number counts its element's sites in the structure's order."], "caution": "Some of these results are doubtful; see the notes after them.", "values": {"sites": {"Mg1": {"Vzz_1e21_V_per_m2": -1.53, "asymmetry": 0.76, "isotope": "25Mg", "quadrupole_coupling_size_MHz": 7.36, "highest_NQR_line_MHz": 2.03}, "Mg2": {"Vzz_1e21_V_per_m2": 1.63, "asymmetry": 0.78, "isotope": "25Mg", "quadrupole_coupling_size_MHz": 7.86, "highest_NQR_line_MHz": 2.15}, "Cu": {"Vzz_1e21_V_per_m2": 1.16, "asymmetry": 0.6, "Vzz_axis": "at 84° to its shortest bond (to Mg)", "isotope": "63Cu", "quadrupole_coupling_size_MHz": 6.18, "highest_NQR_line_MHz": 3.27}}}, "structure": {"cell": {"a": 7.309, "b": 8.123, "c": 5.224}, "sites": [["Mg", "4c", 0.0282, 0.25, 0.1041], ["Mg", "8d", 0.1704, 0.0601, 0.6209], ["Cu", "4c", 0.3732, 0.25, 0.9208]], "relaxed_in": "r²SCAN", "starting_structure": "a calculated one from the Alexandria database"}, "ground_state": {"method": "r²SCAN", "program": "dft", "energy_above_hull_meV_per_atom": 34, "magnetic_order": "none"}, "notes_on_the_results": {"notes": ["At Cu, a coarser mesh of k-points changes the gradient by 12%.", "By Löwdin's projections, Cu's d orbitals hold 9.87 electrons, and dxy + dx²−y² − (dxz + dyz)/2 − dz² is −0.01, with z along the axis of Vzz. These counts move charge from anions to cations, so they compare only between sites with like neighbours, and to about 0.03 electron. A positive imbalance makes Vzz more positive, but uneven p orbitals, which aren't counted, often outweigh it.", "At Mg1 and Mg2, a coarser mesh of k-points may change the gradient by up to a quarter, or by 0.04 × 10²¹ V/m² where it is small.", "The remaining notes are on the crystal's structure and ground state.", "Another structure of this formula, one built by analogy with a form of Mg₃Au, in space group P-3c1, lies 6 meV per atom below the crystal."]}, "run_times": {"this_property": ["r²SCAN single point with electric field gradients, 2 runs (16 atoms): 12 s (280 k-points) and 16 s (630 k-points) on 16 vCPUs (AMD EPYC).", "r²SCAN single point (16 atoms, 280 k-points): 21 s on 16 vCPUs (AMD EPYC).", "Together these used 13 vCPU-minutes."]}}